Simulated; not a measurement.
{"formula": "KAgO", "space_group": "I4/mmm", "property": "point defect", "of": {"defect": "O vacancy"}, "method": {"name": "HSE06 supercell at one k-point, with the atoms held where r²SCAN left them after a search in PBEsol, and corrected for its size", "program": "VASP 6.6.1, with our DFT code for the band gap and the permittivities, and pydefect 0.10.1 for the correction", "known_error": "Seven anion vacancies' levels were 0.5 eV from measured ones on average."}, "notes": ["Charges from +2 to 0 were calculated, in a supercell of 48 atoms whose images lie 10.9 Å apart. There, at one mean-value k-point, away from Γ, VASP relaxed five defect structures with PBEsol, and then, with r²SCAN, the best at each charge that the defect held. A relaxation stops, often at its first step in the second functional, once it is predicted to gain under 4 meV more in the first or 8 meV in the second, and that gain is counted. One that runs out of steps may have up to 50 meV left. The size correction (after Kumagai and Oba) uses a static permittivity of 5.0 to 6.3 by axis.", "The remaining notes are on the crystal's structure and ground state.", "r²SCAN puts Cu's and Ag's filled d levels too high, so such a compound's gap is typically 0.8 to 1.5 eV too narrow, and can close."], "caution": "Some of these results are doubtful; see the notes after them.", "structure": {"cell": {"a": 9.837, "c": 5.447}, "sites": [["K", "8i", 0.3213, 0, 0], ["Ag", "8h", 0.3513, 0.3513, 0], ["O", "8j", 0.2049, 0.5, 0]], "relaxed_in": "r²SCAN", "starting_structure": "a measured one from the Crystallography Open Database"}, "values": {"host_band_gap_eV": 2.94, "stable_charges": [1, 0], "further_charges_may_be_stable": true, "transition_levels": [{"charges": "+1/0", "above_valence_band_eV": 0.74, "below_conduction_band_eV": 2.2}]}, "ground_state": {"method": "r²SCAN", "program": "our DFT code", "energy_above_hull_meV_per_atom": 0, "magnetic_order": "none"}, "notes_on_the_results": {"notes": ["VASP then ran HSE06 on two of the defect's structures and on the perfect cell, with the atoms held. Those are the states that were stable in r²SCAN or might become so, and the hybrid hasn't tested any other charge. The valence-band top is the perfect cell's highest level, moved by r²SCAN's step from its k-point to the true top, and the gap of 2.9 eV is HSE06's by our DFT code.", "As the Fermi level rises through the gap, the defect's charge goes from +1 to 0. (+1/0) lies 0.74 eV above the valence-band top and 2.20 eV below the conduction-band bottom. No negative state was found to be stable in the gap.", "Counting from the valence-band top, the study from r²SCAN's energies, in the same gap, has (+1/0) at 0.71 eV.", "At a charge of +1, with one unpaired electron and 76% of the atoms' spin on two O and two Ag, its 2 nearest Ag (at first 2.05 Å away) move about 0.05 Å inwards. At a charge of 0, its 2 nearest Ag (at first 2.05 Å away) move about 0.1 Å inwards.", "No run was made at a negative charge, since the search stops where PBEsol shows no level of the defect's own for more electrons, so such a state isn't ruled out.", "HSE06 often makes so wide a gap too narrow, by a few tenths of an eV or, in the widest, by over 2 eV, so levels may lie further from one edge or both than is given, and one just inside the true gap may be missed."]}, "run_times": {"this_property": ["Our DFT code, r²SCAN single point (12 atoms, 45 k-points): 5 s on 4 vCPUs (Intel Xeon).", "Our DFT code, HSE06 single point with band energies (12 atoms, 45 k-points, bands at 2 k-points): 47 s on 16 vCPUs (Intel Xeon).", "Our DFT code, r²SCAN single point with band energies (12 atoms, 81 k-points, bands at 4 k-points): 7 s on 4 vCPUs (Intel Xeon).", "Our DFT code, r²SCAN DFPT Γ-point phonons, permittivity and Born charges with their ground state (12 atoms, 81 k-points, further k-points of its own for the field's response): 36 s on 16 vCPUs (AMD EPYC).", "pydefect, finite-size charge corrections, 5 runs: 2 s each on 4 vCPUs (Intel Xeon), summing to 10 s.", "Its runs, timed or not, include those on the perfect crystal, and the semilocal search for the defect's structures."]}}